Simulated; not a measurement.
{"formula": "SrSO4", "space_group": "Pnma", "property": "the electronic and static permittivities, Born charges and optical vibrations at Γ", "method": {"name": "the dielectric response, starting from the crystal as relaxed in HSEsol", "program": "our DFT code", "run_in": "HSEsol", "as_run": ["Our DFT code calculated the response to a field and the vibrations at Γ by perturbation theory in HSEsol, for the relaxed crystal. The force constants come from a coarser k-mesh than usual, and are corrected by the change that r²SCAN shows between the two."], "by_quantity": ["birefringence: HSEsol, of the electrons alone, at long wavelengths; in size", "refractive index: HSEsol, of the electrons alone, at long wavelengths"], "in_general": "Perturbation theory gives the electronic permittivity and, except in most magnets, the Born charges. Where it can't take the ground state's functional, another stands in. Harmonic vibrations give the ions' part. Against measurements, r²SCAN's electronic permittivity was typically 5% off (HSE06's 2%), at worst 31% high or 66% low, and the top frequency 3%. Across 120 crystals, r²SCAN's static permittivity was typically 4% off below 20, and 21% above. Our DFT code gives the electrons' response and force constants. A repeat uses VASP. Our own scripts take slopes where runs give only forces or Berry phases, impose symmetry and sum rules, find the modes, and apply Gonze and Lee's formulas."}, "notes": ["Our DFT code calculated the response to a field and the vibrations at Γ by perturbation theory in HSEsol, for the relaxed crystal. The force constants come from a coarser k-mesh than usual, and are corrected by the change that r²SCAN shows between the two."], "caution": "Some of these results are doubtful; see the notes after them.", "values": {"electronic_permittivity": 2.66, "static_permittivity": null, "refractive_index": 1.63, "birefringence": 0.01, "lowest_optical_vibration_at_Γ_in_cm⁻¹": -31, "highest_vibration_at_Γ_without_the_longitudinal_shift_in_cm⁻¹": 1287, "highest_vibration_at_Γ_with_the_longitudinal_shift_in_cm⁻¹": 1307}, "structure": {"cell": {"a": 8.278, "b": 5.322, "c": 6.82}, "sites": [["Sr", "4c", 0.1839, 0.25, 0.1571], ["S", "4c", 0.0624, 0.25, 0.6835], ["O", "4c", 0.1946, 0.25, 0.5407], ["O", "4c", 0.4046, 0.25, 0.91], ["O", "8d", 0.0777, 0.0252, 0.8098]], "relaxed_in": "HSEsol", "starting_structure": "a measured one from the Crystallography Open Database"}, "notes_on_the_results": {"notes": ["Electronic permittivity ε∞, with the ions held: 2.68 along a, 2.64 along b and 2.64 along c, with a mean of 2.66. Well below the gap and above the vibrations, the mean gives a refractive index of 1.630, and the birefringence is 0.010.", "Born charges in e, as means over directions: Sr +2.63 (principal values +2.44, +2.54 and +2.92), S +3.55, O1 −1.51 (principal values −2.21, −1.19 and −1.13), O2 −1.51 (principal values −2.47, −1.06 and −1.01), O3 −1.58 (principal values −2.27, −1.27 and −1.19).", "The static permittivity is too unsure to count as a result. A vibration at Γ is imaginary, at 31i cm⁻¹, so in HSEsol the crystal would distort, unless zero-point motion or heat holds it. The ions' response holds only at a minimum. Moving the atoms along the vibration at 31i cm⁻¹ would lower the space group to P2_1/c. As calculated, the static permittivity would be 8.04 along a, 64.7 along b and 9.09 along c, with a mean of 27.3.", "Optical vibrations at Γ, without the longitudinal shift, run from 31i to 1287 cm⁻¹, and number 69. The lowest one's kinetic energy is 60% Sr and 40% O, and the highest one's 56% O and 44% S. With the field that a long polar wave brings, the highest frequency in any direction is 1307 cm⁻¹.", "By site, the lowest vibration's kinetic energy is 60% Sr, 18% O2 and 15% O3."], "on_the_method": {"caveats": ["The static permittivity is too unsure to count as a result. A vibration at Γ is imaginary, at 31i cm⁻¹, so in HSEsol the crystal would distort, unless zero-point motion or heat holds it."]}}, "run_times": {"this_calculation": ["Our DFT code, HSEsol DFPT Γ-point phonons with their ground state (24 atoms, 18 k-points): 17 min on 16 vCPUs (AMD EPYC).", "Our DFT code, r²SCAN DFPT Γ-point phonons with their ground state, 2 runs (24 atoms): 2.4 min (36 k-points) and 3.4 min (18 k-points) on 16 vCPUs (AMD EPYC).", "Our DFT code, HSEsol single point (24 atoms, 12 k-points): 66 s on 16 vCPUs (AMD EPYC).", "Our DFT code, HSEsol DFPT permittivity and Born charges with their ground state (24 atoms, 12 k-points): 7.0 min on 16 vCPUs (AMD EPYC).", "Together these used 8.3 vCPU-hours."]}}